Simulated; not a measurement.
{"formula": "CaCu4P2", "space_group": "P4_2/mnm", "property": "vacancy", "of": {"defect": "Cu vacancy", "charge": 0}, "method": {"name": "r²SCAN supercell, relaxed in a fixed cell", "program": "dft", "known_error": "In 25 pure metals the vacancy's energy was 0.3 eV from the measured one on average and up to 1.1 eV off; no alloy or metallic compound was checked, and of magnetic compounds only two oxides, whose O vacancies were 0.3 and 0.9 eV too high."}, "notes": ["It is in a supercell of 56 atoms that repeats every 10.3 Å.", "In the compound the chemical potential of Cu is at most its element's, and wherever it is lower, the vacancy costs less by as much."], "caution": "The crystal's structure or ground state is in some doubt; see the notes after the results.", "structure": {"cell": {"a": 7.256, "c": 3.769}, "sites": [["Ca", "2a", 0, 0, 0], ["Cu", "8i", 0.1639, 0.5834, 0], ["P", "4f", 0.2805, 0.2805, 0]], "relaxed_in": "r²SCAN", "starting_structure": "a calculated one from the Materials Project"}, "values": {"formation_energy_with_its_atom_put_in_its_element_eV": 0.53, "the_same_with_no_atom_moved_eV": 0.59, "element_as": "fcc Cu (space group Fm-3m)", "change_of_net_moment_muB": 0.0}, "ground_state": {"method": "r²SCAN", "program": "dft", "energy_above_hull_meV_per_atom": 0, "magnetic_order": "none"}, "notes_on_the_results": {"notes": ["Relaxing moves the nearest atoms: 3 P by under 0.01 Å on average; 6 Cu by 0.01 Å inwards on average.", "A learned potential (PET-OMat) gave DFT its first guess, and found no other low minimum by pushing the atoms around this vacancy.", "The remaining notes are on the crystal's structure and ground state.", "Learned potentials relaxed some other structures of this formula and put them higher, and DFT didn't calculate them, so one may still be lower."]}, "run_times": {"this_property": ["The learned potential PET-OMat, relaxations of a supercell with a vacancy (55 atoms, 1 defect position): 36 s on 16 vCPUs (AMD EPYC).", "r²SCAN relaxation in a fixed cell, 2 runs (3×3×3 k-mesh, 4 steps): 45 s (55 atoms) and 54 s (56 atoms) on 16 vCPUs (AMD EPYC).", "r²SCAN single point, 5 runs: from 12 s (14 atoms, 800 k-points) to 3.0 min (55 atoms, 200 k-points) on 16 vCPUs (AMD EPYC), summing to 6.4 min.", "r²SCAN single point (14 atoms, 108 k-points): 12 s on 4 vCPUs (AMD EPYC).", "Together these used 2.3 vCPU-hours.", "Its runs, timed or not, include those on the perfect crystal, but not any shared ones behind its element's energy."]}}